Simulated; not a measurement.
{"series": "Core levels after a step on bare Mo(110): ZnEt₂ loses one Et after another, the first as it arrives from the gas", "what_changes": "the number of ligands already lost", "about": "These values are gathered from the members' own records, and the series may have further members that aren't given here. A pair of members is compared in the methods that have both. The methods disagree on it if two put it in opposite orders, each by more than any stated margin, and it's otherwise too close to tell if one is within that margin. Signs are counted likewise. A percentage is null where the mean size is within the margin. Agreement between methods doesn't show that they're right.", "quantities": [{"quantity": "Zn 2p3/2 binding energy from the Fermi level, in eV", "methods_and_checks": ["Plane-wave PAW DFT in VASP 6.6.1, as the difference of total energies with and without a core hole, corrected on a surface for the hole's periodic images. Each functional takes the same structure, which r²SCAN+rVV10 in our DFT code relaxed, mostly from a learned potential's proposal. Each element's binding energies are tied to one measured line, so the functionals' agreement on their size shows little, and it's their changes between members that test them. The runs have a frozen core, and on our test molecules r²SCAN's 2p shifts of Al, Si, P and S were on average 6 to 7% larger than all-electron PySCF's, by up to 0.6 eV, and some metals' were off by as large a share or more. A small shift whose initial- and final-state parts nearly cancel can be off by a larger one. A member with unlike atoms of an element gives the sort that its note names. Unless the quantity names an element, that atom can be of another element from one member to the next, as the one that binds comes first. Outside metals each face has its own zero, its vacuum level, so a change of binding energy between faces includes that of their potentials, and spectra wouldn't show it as it stands. Members can differ in their site and coverage, and their own records have the known errors."], "members": [{"member": "0", "note": "2p3/2 of Zn in C2H5Zn, bonded to C, and to 3 Mo of the surface; its sort is unchecked against measurements", "r²SCAN": 1020.95, "RPBE": 1020.99, "PBEsol": 1020.99}, {"member": "1", "note": "2p3/2 of Zn, bonded to 4 Mo of the surface; its sort is unchecked against measurements", "r²SCAN": 1021.06, "RPBE": 1021.14, "PBEsol": 1021.15}], "agreement": {"margin": 0.1, "all methods": {"on_each_member's_sign": {"agree": 2, "disagree": 0}, "on_each_pair's_order": {"agree": 1, "disagree": 0}}, "RPBE against r²SCAN": {"on_each_member's_sign": {"agree": 2, "disagree": 0}, "on_each_pair's_order": {"agree": 1, "disagree": 0}, "mean_difference": 0.06, "mean_absolute_difference_as_percent_of_the_mean_size": 0.0, "mean_absolute_difference_in_changes_between_members_as_percent_of_their_mean_size": 36.4}, "PBEsol against r²SCAN": {"on_each_member's_sign": {"agree": 2, "disagree": 0}, "on_each_pair's_order": {"agree": 1, "disagree": 0}, "mean_difference": 0.065, "mean_absolute_difference_as_percent_of_the_mean_size": 0.0, "mean_absolute_difference_in_changes_between_members_as_percent_of_their_mean_size": 45.5}}}, {"quantity": "C 1s binding energy from the Fermi level, in eV", "methods_and_checks": ["Plane-wave PAW DFT in VASP 6.6.1, as the difference of total energies with and without a core hole, corrected on a surface for the hole's periodic images. Each functional takes the same structure, which r²SCAN+rVV10 in our DFT code relaxed, mostly from a learned potential's proposal. Each element's binding energies are tied to one measured line, so the functionals' agreement on their size shows little, and it's their changes between members that test them. The runs have a frozen core, and on our test molecules r²SCAN's 2p shifts of Al, Si, P and S were on average 6 to 7% larger than all-electron PySCF's, by up to 0.6 eV, and some metals' were off by as large a share or more. A small shift whose initial- and final-state parts nearly cancel can be off by a larger one. A member with unlike atoms of an element gives the sort that its note names. Unless the quantity names an element, that atom can be of another element from one member to the next, as the one that binds comes first. Outside metals each face has its own zero, its vacuum level, so a change of binding energy between faces includes that of their potentials, and spectra wouldn't show it as it stands. Members can differ in their site and coverage, and their own records have the known errors."], "members": [{"member": "0", "note": "1s of C in C2H5, bonded to 2 H and C, and to 3 Mo of the surface; its sort is unchecked against measurements", "r²SCAN": 284.57, "RPBE": 284.61, "PBEsol": 284.7}, {"member": "1", "note": "1s of C in C2H5, bonded to 2 H and C, and to 3 Mo of the surface; its sort is unchecked against measurements", "r²SCAN": 284.62, "RPBE": 284.66, "PBEsol": 284.74}], "agreement": {"margin": 0.1, "all methods": {"on_each_member's_sign": {"agree": 2, "disagree": 0}, "on_each_pair's_order": {"agree": 0, "disagree": 0, "too_close_to_tell": 1}}, "RPBE against r²SCAN": {"on_each_member's_sign": {"agree": 2, "disagree": 0}, "on_each_pair's_order": {"agree": 0, "disagree": 0, "too_close_to_tell": 1}, "mean_difference": 0.04, "mean_absolute_difference_as_percent_of_the_mean_size": 0.0, "mean_absolute_difference_in_changes_between_members_as_percent_of_their_mean_size": null}, "PBEsol against r²SCAN": {"on_each_member's_sign": {"agree": 2, "disagree": 0}, "on_each_pair's_order": {"agree": 0, "disagree": 0, "too_close_to_tell": 1}, "mean_difference": 0.125, "mean_absolute_difference_as_percent_of_the_mean_size": 0.0, "mean_absolute_difference_in_changes_between_members_as_percent_of_their_mean_size": null}}}, {"quantity": "shift from the substrate's own line, of a surface atom that the species has changed, in eV", "methods_and_checks": ["Plane-wave PAW DFT in VASP 6.6.1, as the difference of total energies with and without a core hole, corrected on a surface for the hole's periodic images. Each functional takes the same structure, which r²SCAN+rVV10 in our DFT code relaxed, mostly from a learned potential's proposal. Each element's binding energies are tied to one measured line, so the functionals' agreement on their size shows little, and it's their changes between members that test them. The runs have a frozen core, and on our test molecules r²SCAN's 2p shifts of Al, Si, P and S were on average 6 to 7% larger than all-electron PySCF's, by up to 0.6 eV, and some metals' were off by as large a share or more. A small shift whose initial- and final-state parts nearly cancel can be off by a larger one. A member with unlike atoms of an element gives the sort that its note names. Unless the quantity names an element, that atom can be of another element from one member to the next, as the one that binds comes first. Outside metals each face has its own zero, its vacuum level, so a change of binding energy between faces includes that of their potentials, and spectra wouldn't show it as it stands. Members can differ in their site and coverage, and their own records have the known errors."], "members": [{"member": "0", "note": "3d5/2 of surface Mo bonded to H and 10 Mo, and to 2 C of the species; its sort is unchecked against measurements", "r²SCAN": -0.04, "RPBE": -0.05, "PBEsol": -0.04}, {"member": "1", "note": "3d5/2 of surface Mo bonded to H and 10 Mo, and to 2 C of the species; its sort is unchecked against measurements", "r²SCAN": -0.03, "RPBE": -0.04, "PBEsol": -0.03}], "agreement": {"margin": 0.1, "all methods": {"on_each_member's_sign": {"agree": 0, "disagree": 0, "too_close_to_tell": 2}, "on_each_pair's_order": {"agree": 0, "disagree": 0, "too_close_to_tell": 1}}, "RPBE against r²SCAN": {"on_each_member's_sign": {"agree": 0, "disagree": 0, "too_close_to_tell": 2}, "on_each_pair's_order": {"agree": 0, "disagree": 0, "too_close_to_tell": 1}, "mean_difference": -0.01, "mean_absolute_difference_as_percent_of_the_mean_size": null, "mean_absolute_difference_in_changes_between_members_as_percent_of_their_mean_size": null}, "PBEsol against r²SCAN": {"on_each_member's_sign": {"agree": 0, "disagree": 0, "too_close_to_tell": 2}, "on_each_pair's_order": {"agree": 0, "disagree": 0, "too_close_to_tell": 1}, "mean_difference": 0.0, "mean_absolute_difference_as_percent_of_the_mean_size": null, "mean_absolute_difference_in_changes_between_members_as_percent_of_their_mean_size": null}}}]}